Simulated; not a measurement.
{"formula": "AsSeI", "space_group": "P2_1/c", "property": "relaxed structure and ground state", "method": {"name": "r²SCAN0", "program": "dft", "in_general": "The crystal is relaxed with density functional theory in a plane-wave PAW code, using r²SCAN0, a hybrid of r²SCAN with a quarter of exact exchange, with spin. DFT starts from a learned potential's guess (PET-MAD or PET-OMat) where that lies near the starting structure, and from the starting structure too where the guess goes far. A few collinear magnetic orders are tried wherever a moment survives, and the relaxation keeps the starting symmetry unless such an order lowers it. All this is at 0 K, for perfectly ordered crystals, without zero-point energy, spin–orbit coupling, a Hubbard U or long-range dispersion forces. Here r²SCAN relaxes each crystal first and searches its magnetic orders. r²SCAN0 then relaxes it again on a coarser k-mesh, and its energy is corrected to the usual mesh by the change that r²SCAN shows between the two. In HSE06, where we tested it, that leaves an error of about 2 meV per atom in an insulator, and up to 20 in a metal. Where both functionals give a crystal no moments and a gap of over 0.15 eV, and r²SCAN shows that the coarser mesh displaces its structure, that is corrected in the same way.", "caveats": ["Here k is in the reciprocal axes of the conventional cell. r²SCAN0 is meant for wide gaps. In our tests, those that it put under 5 eV were 0.8 eV too wide on average.", "Spin–orbit coupling, which is left out, may narrow this gap. In our tests on 207 iodides, pooled over methods from PBE and r²SCAN to hybrids and G₀W₀, it took 0.2 eV off the gap in the median, and up to 0.5."]}, "values": {"volume_Å3_per_atom": 33.67, "density_g_per_cm3": 4.62, "formation_energy_eV_per_atom": -0.19, "band_gap_eV": 3.26, "least_direct_gap_eV": 3.4, "magnetic_order": "none"}, "structure": {"cell": {"a": 9.231, "b": 4.459, "c": 13.086, "beta": 131.4}, "sites": [["As", "4e", 0.2082, 0.1788, 0.3581], ["Se", "4e", 0.0792, 0.553, 0.1851], ["I", "4e", 0.351, 0.0134, 0.0769]], "relaxed_in": "r²SCAN0", "starting_structure": "a measured one from the Crystallography Open Database", "before_relaxation": {"space_group": "P2_1/c", "cell": {"a": 8.839, "b": 4.189, "c": 12.729, "beta": 129.99}, "sites": [["As", "4e", 0.2187, 0.1378, 0.3608], ["Se", "4e", 0.0844, 0.5389, 0.1814], ["I", "4e", 0.3577, 0.0106, 0.0819]]}}, "measured": ["Measured at an unlisted temperature: a = 8.839 Å, b = 4.189 Å, c = 12.729 Å and β = 129.99° (Doklady Akademii Nauk SSSR 251, 1396, 1980; COD 1530126). The relaxed volume is 11.9% larger. In the measured cell, the relaxed fractional coordinates put every atom within 0.19 Å of its measured place. One As atom's nearest I in the measured crystal lies at 2.67 Å, and in the relaxed one those two lie 2.61 Å apart. Either the calculation or the measurement may be at fault, since published coordinates are often much less sure than the cell."], "notes_on_the_results": {"notes": ["Relaxed AsSeI: space group P2_1/c, 12 atoms in the primitive cell, 33.67 Å³ per atom, 4.62 g/cm³", "Neighbours: As has 2 Se at 2.39 and 2.40 Å and 1 I at 2.61 Å [AsSe₂I trigonal pyramid]. Se has 2 As at 2.39 and 2.40 Å (100° apart). I has 1 As at 2.61 Å.", "The strongest bonds, judged by their lengths, form chains, and the shortest contact between those is As–I at 3.86 Å.", "Formation energy: −0.190 eV per atom, from grey As (space group R-3m), trigonal Se (space group P3_121) and solid I₂ (space group Cmce).", "Magnetism: no moments.", "r²SCAN had relaxed the crystal to 32.82 Å³ per atom.", "Band gap (r²SCAN0): 3.26 eV, indirect, from Γ to the zone-boundary point k = (0.5, 0, 0). The least direct gap is 3.40 eV, at a point near k = (0.41, 0, −0.55). Spin–orbit coupling, which is left out, may narrow this gap. In our tests on 207 iodides, pooled over methods from PBE and r²SCAN to hybrids and G₀W₀, it took 0.2 eV off the gap in the median, and up to 0.5. On this structure r²SCAN's gap is 1.87 eV, and its least direct gap is 1.99 eV. Here k is in the reciprocal axes of the conventional cell. r²SCAN0 is meant for wide gaps. In our tests, those that it put under 5 eV were 0.8 eV too wide on average."]}, "run_times": {"this_calculation": ["r²SCAN single point, 3 runs (12 atoms): from 8 s (12 k-points) to 56 s (24 k-points, spin-polarised) on 4 vCPUs (Intel Xeon), summing to 88 s.", "r²SCAN relaxation (12 atoms, 24 k-points, 14 steps): 3.1 min on 4 vCPUs (Intel Xeon).", "r²SCAN relaxation (12 atoms, 108 k-points, 2 steps): 13 s on 16 vCPUs (AMD EPYC).", "r²SCAN0 relaxation (12 atoms, 12 k-points, 9 steps): 8.1 min on 16 vCPUs (AMD EPYC).", "r²SCAN single point with band energies (12 atoms, 24 k-points, bands at 72 k-points): 10 s on 16 vCPUs (AMD EPYC).", "r²SCAN single point with band energies (12 atoms, 24 k-points, bands at 31 k-points): 20 s on 4 vCPUs (Intel Xeon).", "r²SCAN0 single point with band energies (12 atoms, 30 k-points, bands at 2 k-points): 1.9 min on 16 vCPUs (AMD EPYC).", "Together these used 3.1 vCPU-hours."]}}